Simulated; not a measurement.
{"material": "amorphous Sb₂₅Se₇₅", "family": "selector and phase-change alloys", "design": {"base": "Se", "second": "Sb", "second_percent": 25, "third": null, "third_percent": 0, "fourth": null, "fourth_percent": 0}, "nominal_atomic_percent": {"Sb": 25.0, "Se": 75.0}, "method": "One cell of this glass, which learned potentials quenched from the melt and DFT then relaxed. One cell's values scatter about the glass's. The melts were cooled under a load, which was chosen to bring six trial glasses near their measured densities. So fast a quench leaves more disorder than a real glass has, and the composition may really crystallise or unmix. VASP then calculated the cells in r²SCAN+rVV10 at one k-point, without spin. A cell counts as relaxed if no force is over 0.15 eV/Å. A learned potential proposes how the ions follow a strain or a field, and directions in which it slides are pinned. That can leave one cell's modulus a fifth too high. The moduli are Voigt's averages, an upper bound. Neighbours are counted within 0.4 Å of the sum of their covalent radii but not across four-membered rings, and their means are over the atoms. The mean bond length averages each kind of bond's median. The formation energy is from the elements' crystals and molecules, whose runs had their own cutoff and k-meshes, with no correction. The electrons' responses are plain r²SCAN's. The spectrum is of independent electrons on a finer mesh, with the empty bands raised by HSE06's shift. Tauc's line is fitted where α is 100,000 to 400,000 per cm. The index is at 1550 nm, from that spectrum alone. The index leaves out the defects' absorption, below the Tauc gap or under 0.25 eV in r²SCAN. A nearly gapless cell's index can be a fifth from the others'.", "check_against_measurements": {"summary": "Against measurements on chalcogenide films and glasses, this method's mean error, and its root-mean-square error in a change, were: density 3% low and 4% (32 cases, and 1 with no value); Young's modulus 14% low and 20% (32 cases); index 7% high and 11% (18 cases); dielectric constant κ 4% high and 24% (8 cases, and 2 with no value); Tauc gap 22% low and 29% (27 cases). Over amorphous materials of all sorts, they were 1% high and 2% for 50 bond lengths, and 1% high and 13% for 53 coordination numbers. Between like materials the Tauc gap did no better than predicting no change. There were too few cases to judge dielectric constant κ. No formation energy or thermal conductivity was compared.", "properties": {"density": {"bar": "met", "least_change_taken_as_resolved": "10%"}, "Young's modulus": {"bar": "missed, with an error in a change of 20%, against a bar of 13% and 44% for predicting no change", "least_change_taken_as_resolved": "22%"}, "refractive index": {"bar": "missed, with an error in a change of 11%, against a bar of 3.5% and 22% for predicting no change", "least_change_taken_as_resolved": "13%"}, "mean bond length": {"bar": "missed, with an error in a change of 2.7% among films, against a bar of 2% and 22% for predicting no change", "least_change_taken_as_resolved": "4%"}, "mean coordination number": {"bar": "missed, with an error in a change of 13% (15% among films), against a bar of 10% and 69% for predicting no change", "least_change_taken_as_resolved": "17%"}}, "failed": {"Tauc gap, between like materials": "an error in a change of 29%, against a bar of 9% and 24% for predicting no change"}}, "atoms_in_the_cell": {"Sb": 26, "Se": 77}, "density_g_per_cm3": 4.914, "youngs_modulus_gpa": 17.812, "mean_bond_length_angstrom": 2.554, "formation_energy_ev_per_atom": -0.068, "bulk_modulus_gpa": 13.364, "shear_modulus_gpa": 6.969, "failures": [], "structure_from_the_learned_potential": {"cubic_cell_side_angstrom": 14.498, "positions_angstrom": {"Sb": [[10.907, 3.671, 5.667], [9.127, 13.02, 1.195], [7.435, 2.3, 13.659], [12.962, 0.757, 8.801], [9.733, 5.624, 13.329], [4.279, 3.744, 4.796], [11.297, 12.339, 10.617], [12.199, 0.756, 3.742], [1.361, 3.335, 10.449], [4.894, 4.639, 0.773], [12.291, 7.081, 3.301], [9.324, 1.679, 10.403], [2.995, 12.835, 11.11], [6.826, 8.698, 10.905], [2.655, 10.125, 13.632], [3.301, 6.562, 6.755], [11.451, 9.6, 6.023], [0.216, 2.784, 6.001], [3.209, 7.658, 3.13], [9.523, 9.633, 13.663], [2.147, 12.703, 1.394], [6.744, 13.183, 9.275], [6.456, 2.098, 7.72], [8.758, 7.393, 2.696], [6.594, 7.896, 5.757], [8.901, 2.584, 3.092]], "Se": [[11.869, 9.233, 8.561], [12.926, 3.524, 3.931], [0.262, 12.156, 7.376], [4.554, 11.918, 0.095], [0.774, 0.982, 13.336], [12.844, 7.204, 13.892], [11.865, 11.909, 1.047], [0.776, 9.21, 11.847], [3.161, 7.868, 8.998], [4.26, 6.786, 12.572], [0.665, 5.624, 9.455], [8.379, 10.692, 11.56], [4.49, 8.245, 14.35], [10.439, 7.315, 11.387], [0.787, 6.046, 6.102], [1.117, 12.466, 13.53], [11.555, 12.4, 3.949], [2.39, 1.348, 0.448], [12.111, 2.438, 12.763], [1.36, 5.807, 3.808], [10.536, 5.497, 2.225], [10.781, 9.063, 2.532], [5.74, 6.572, 8.874], [12.406, 2.839, 10.429], [4.358, 2.701, 2.436], [12.226, 13.7, 14.078], [7.997, 7.478, 13.959], [3.162, 8.802, 5.453], [3.563, 14.148, 4.13], [7.218, 14.224, 6.91], [0.989, 8.901, 8.832], [13.985, 9.355, 5.218], [1.675, 10.214, 1.774], [5.249, 4.601, 10.06], [13.647, 13.483, 10.588], [8.047, 9.478, 7.268], [8.844, 3.096, 8.28], [12.001, 6.866, 8.239], [4.908, 2.789, 13.352], [14.114, 3.136, 13.683], [0.289, 11.545, 5.074], [8.63, 7.054, 9.912], [3.454, 3.657, 8.845], [6.223, 10.022, 8.649], [14.023, 0.319, 5.671], [12.718, 3.654, 7.54], [12.976, 6.256, 10.243], [2.106, 5.844, 12.911], [1.037, 1.499, 8.578], [4.234, 13.653, 8.936], [10.281, 13.555, 12.735], [8.91, 6.845, 5.255], [11.357, 12.141, 6.379], [14.054, 6.909, 1.404], [4.004, 12.122, 5.17], [6.732, 14.362, 1.325], [7.777, 4.027, 1.097], [14.223, 14.012, 2.006], [10.266, 1.161, 5.544], [7.032, 0.764, 3.44], [9.206, 12.871, 3.822], [5.376, 6.217, 3.48], [10.056, 13.93, 8.985], [6.766, 3.59, 5.554], [13.36, 9.374, 13.124], [3.89, 10.432, 11.17], [6.332, 11.66, 4.902], [7.921, 10.694, 0.893], [4.782, 13.584, 12.969], [10.404, 1.359, 1.445], [3.503, 1.323, 5.846], [6.814, 0.99, 10.684], [1.068, 1.388, 2.453], [2.0, 10.998, 8.345], [8.103, 4.225, 11.863], [6.385, 9.62, 3.723], [2.226, 4.945, 0.583]]}}, "structure_relaxed_by_dft": {"cubic_cell_side_angstrom": 14.619, "positions_angstrom": {"Sb": [[10.971, 3.713, 5.761], [9.283, 13.019, 1.466], [7.521, 2.362, 13.761], [13.01, 0.88, 8.942], [9.837, 5.734, 13.323], [4.404, 3.737, 4.808], [11.389, 12.476, 10.771], [12.391, 0.842, 3.91], [1.319, 3.429, 10.547], [4.92, 4.66, 0.797], [12.42, 7.154, 3.332], [9.408, 1.657, 10.487], [2.918, 13.01, 11.069], [6.775, 8.714, 10.805], [2.694, 10.305, 13.683], [3.251, 6.618, 6.726], [11.516, 9.746, 6.18], [0.196, 2.953, 6.134], [3.24, 7.542, 3.102], [9.537, 9.613, 13.611], [2.083, 12.823, 1.311], [6.776, 13.293, 9.43], [6.549, 2.095, 7.766], [8.908, 7.509, 2.675], [6.806, 8.137, 5.875], [8.931, 2.488, 3.038]], "Se": [[12.105, 9.374, 8.68], [12.987, 3.593, 4.013], [0.34, 12.202, 7.345], [4.53, 12.229, 0.042], [0.73, 1.014, 13.473], [12.921, 7.243, 14.036], [11.783, 12.041, 0.967], [0.831, 9.189, 12.058], [3.329, 7.884, 8.973], [4.127, 6.917, 12.807], [0.734, 5.735, 9.556], [8.385, 10.658, 11.534], [4.625, 8.569, 14.405], [10.441, 7.369, 11.326], [0.705, 6.19, 6.064], [1.038, 12.505, 13.593], [11.809, 12.544, 4.195], [2.376, 1.345, 0.475], [12.182, 2.372, 12.882], [1.408, 5.712, 3.845], [10.644, 5.592, 2.22], [10.956, 9.162, 2.566], [5.761, 6.452, 8.793], [12.484, 2.973, 10.594], [4.399, 2.693, 2.448], [12.291, 13.813, 14.141], [8.011, 7.492, 14.004], [3.15, 8.813, 5.335], [3.711, 14.237, 3.969], [7.271, 14.3, 7.057], [1.118, 8.998, 8.925], [13.998, 9.387, 5.216], [1.872, 10.307, 1.746], [5.238, 4.664, 10.273], [13.688, 13.723, 10.725], [8.196, 9.832, 7.319], [8.945, 3.056, 8.332], [12.203, 7.001, 8.258], [4.989, 2.846, 13.469], [14.151, 3.114, 13.863], [0.256, 11.551, 5.05], [8.567, 7.028, 9.91], [3.543, 3.504, 9.111], [6.272, 10.222, 8.614], [14.202, 0.444, 5.759], [12.778, 3.777, 7.639], [13.156, 6.356, 10.284], [1.979, 6.184, 13.377], [0.948, 1.614, 8.64], [4.278, 13.859, 9.018], [10.323, 13.732, 12.836], [8.963, 6.87, 5.209], [11.551, 12.322, 6.546], [14.153, 6.892, 1.397], [3.983, 12.206, 5.127], [6.883, 14.196, 1.512], [7.815, 4.044, 1.141], [14.392, 14.12, 2.11], [10.426, 1.183, 5.642], [7.087, 0.694, 3.514], [9.415, 12.717, 4.03], [5.406, 6.144, 3.604], [10.08, 13.964, 9.117], [6.937, 3.431, 5.5], [13.516, 9.413, 13.322], [3.914, 10.648, 11.291], [6.283, 11.717, 5.055], [8.019, 10.854, 0.742], [4.66, 13.865, 13.035], [10.371, 1.141, 1.408], [3.465, 1.221, 5.686], [6.887, 1.043, 10.757], [1.134, 1.335, 2.551], [2.089, 11.078, 8.338], [8.183, 4.22, 11.97], [6.531, 9.746, 3.761], [2.245, 4.737, 0.625]]}}, "run_times": ["melt and quench on a learned NEP in LAMMPS, and an anneal on PET-MAD-S 1.6, 6 runs (97 to 103 atoms): 1,225 to 1,747 s each on 4 vCPUs (AMD EPYC).", "r²SCAN+rVV10 relaxation in VASP, 6 runs (97 to 103 atoms): 553 to 1,693 s each on 16 vCPUs (AMD EPYC, Intel Xeon).", "r²SCAN response to a field in VASP, with no result, 3 runs: 88 to 119 s each on 16 vCPUs (AMD EPYC).", "r²SCAN+rVV10 elastic constants in VASP, 6 runs (97 to 103 atoms): 616 to 1,441 s each on 16 vCPUs (AMD EPYC, Intel Xeon).", "HSE06 levels in VASP, 4 runs (97 to 103 atoms): 156 to 337 s each on 16 vCPUs (AMD EPYC, Intel Xeon).", "r²SCAN optical spectrum in VASP, 4 runs (97 to 103 atoms): 353 to 816 s each on 16 vCPUs (AMD EPYC, Intel Xeon).", "r²SCAN response to a field in VASP (103 atoms): 2,500 s on 16 vCPUs (AMD EPYC).", "r²SCAN+rVV10 force constants in VASP (103 atoms): 485 s on 16 vCPUs (AMD EPYC)."]}